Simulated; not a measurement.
{"material": "amorphous Ti₀.₉B₀.₁O₁.₄₂N₀.₃₅ on GaN", "family": "amorphous insulators on GaN and silicon carbide", "design": {"channel": "GaN", "host": "Ti", "guest": "B", "share": 0.1, "nitrogen": 0.2}, "what": "one periodic stack of amorphous Ti₀.₉B₀.₁O₁.₄₂N₀.₃₅ and GaN(0001), with two interfaces", "formula": "Ga120Ti37B4H18N136O65", "method": "Quenched from the melt with the learned potential PET-MAD, and partly relaxed in r²SCAN with the channel's inner planes held. The barriers use this stack's line-up, HSE06 edges for the channel, and dielectric-dependent PBE0 edges for the vibrating glass. The channel is two mirrored halves, whose backs are capped with hydrogen and face each other across a gap.", "check_against_measurements": {"summary": "Barriers for holes were compared with 18 photoemission values from three groups, mostly of simple oxides on GaN. A change of insulator within one group's values was 0.63 eV off, against 1.03 eV for predicting no change, but among the metal oxides alone it was hardly better than predicting no change. Barriers for electrons failed the same check (1.6 eV off, no better than no change), and oxynitrides, the interface's own dipole and the other properties are unchecked.", "properties": {"barrier for holes": {"bar": "missed, with an error in a change of 0.63 eV, where 0.5 was allowed and predicting no change gives 1.03", "least_change_taken_as_resolved": "0.65 eV"}}, "failed": {"barrier for electrons": "an error in a change of 1.63 eV, against a bar of 0.50 and 1.60 for predicting no change"}}, "known_limit": "Against 12 measured cases on GaN and SiC, ten of this method's conduction edges were within about 0.8 eV, as often high as low. MgO's was about 3 eV too low, and that of an oxide of Al and Ti 1.5 eV too high. So a change in the barrier for electrons between insulators was no better than predicting none.", "caveats": ["By our own rule, a cell is partly crystallised if its cations' strongest Bragg peak is over half a perfect crystal's. Glassy ones have 0.15 to 0.4 of it, and some lie between.", "The hybrid's gaps of these glasses can miss those of real films by about 2 eV either way. Silica's is 9.9 eV against a measured 8.9 (Afanas'ev and Stesmans, 2000), and MgO's barriers on GaN are 2.3 eV for holes and 0.1 for electrons, against a measured 1.2 and 2.8 (Supardan and colleagues, 2019)."], "against_photoemission": "This very pair wasn't compared. In the check's TiO₂ on GaN, the insulator's conduction edge over the channel's valence edge is 0.53 eV above one group's measured value, and the barrier for holes is 0.34 eV above one group's measured value. Nitrogen moves the valence edge, and this design may miss by another amount.", "quench_ps": 14.4, "partly_crystallised": false, "strongest_bragg_peak_of_the_cations": 0.16, "barriers_ev": {"electrons": 0.281, "holes": 0.076}, "r2scan_gap_at_one_k_point_ev": 1.927, "largest_force_left_ev_angstrom": 0.335, "structure_from_learned_potential": {"lattice_angstrom": [[9.567, 5.524, 0.0], [-9.567, 5.524, 0.0], [0.0, 0.0, 45.716]], "sites_fractional": [["Ga", 0.9954, 0.4953, 0.6144], ["Ga", 0.1609, 0.8272, 0.6118], ["Ga", 0.0004, 0.0025, 0.6152], ["Ga", 0.1663, 0.3351, 0.6131], ["Ga", 0.3325, 0.6636, 0.6111], ["Ga", 0.3327, 0.1744, 0.6139], ["Ga", 0.5011, 0.5018, 0.6135], ["Ga", 0.668, 0.8332, 0.6147], ["Ga", 0.4972, 0.9994, 0.6133], ["Ga", 0.66, 0.3311, 0.6138], ["Ga", 0.8334, 0.6663, 0.613], ["Ga", 0.8237, 0.1653, 0.6151], ["N", 0.1621, 0.6604, 0.5987], ["N", 0.329, 0.0014, 0.6009], ["N", 0.1638, 0.1672, 0.5996], ["N", 0.3352, 0.4995, 0.5988], ["N", 0.5021, 0.8349, 0.5997], ["N", 0.4982, 0.336, 0.5985], ["N", 0.6673, 0.6683, 0.5996], ["N", 0.8327, 0.0015, 0.6006], ["N", 0.6609, 0.1654, 0.5989], ["N", 0.8293, 0.4972, 0.6001], ["N", 0.9989, 0.8354, 0.5996], ["N", 0.9951, 0.3285, 0.6001], ["Ga", 0.1654, 0.665, 0.5564], ["Ga", 0.3331, 0.0009, 0.5573], ["Ga", 0.1661, 0.1665, 0.5571], ["Ga", 0.334, 0.4994, 0.5565], ["Ga", 0.5014, 0.8342, 0.5569], ["Ga", 0.5, 0.3338, 0.5566], ["Ga", 0.6666, 0.667, 0.557], ["Ga", 0.8335, 0.0005, 0.5578], ["Ga", 0.6665, 0.1667, 0.5568], ["Ga", 0.8327, 0.4993, 0.5572], ["Ga", 0.9995, 0.8341, 0.5569], ["Ga", 0.999, 0.3323, 0.5574], ["N", 0.0, 0.5, 0.5429], ["N", 0.1667, 0.8333, 0.5429], ["N", 0.0, 0.0, 0.5429], ["N", 0.1667, 0.3333, 0.5429], ["N", 0.3333, 0.6667, 0.5429], ["N", 0.3333, 0.1667, 0.5429], ["N", 0.5, 0.5, 0.5429], ["N", 0.6667, 0.8333, 0.5429], ["N", 0.5, 0.0, 0.5429], ["N", 0.6667, 0.3333, 0.5429], ["N", 0.8333, 0.6667, 0.5429], ["N", 0.8333, 0.1667, 0.5429], ["Ga", 0.0, 0.5, 0.5001], ["Ga", 0.1667, 0.8333, 0.5001], ["Ga", 0.0, 0.0, 0.5001], ["Ga", 0.1667, 0.3333, 0.5001], ["Ga", 0.3333, 0.6667, 0.5001], ["Ga", 0.3333, 0.1667, 0.5001], ["Ga", 0.5, 0.5, 0.5001], ["Ga", 0.6667, 0.8333, 0.5001], ["Ga", 0.5, 0.0, 0.5001], ["Ga", 0.6667, 0.3333, 0.5001], ["Ga", 0.8333, 0.6667, 0.5001], ["Ga", 0.8333, 0.1667, 0.5001], ["N", 0.1667, 0.6667, 0.4861], ["N", 0.3333, 1.0, 0.4861], ["N", 0.1667, 0.1667, 0.4861], ["N", 0.3333, 0.5, 0.4861], ["N", 0.5, 0.8333, 0.4861], ["N", 0.5, 0.3333, 0.4861], ["N", 0.6667, 0.6667, 0.4861], ["N", 0.8333, 1.0, 0.4861], ["N", 0.6667, 0.1667, 0.4861], ["N", 0.8333, 0.5, 0.4861], ["N", 0.0, 0.8333, 0.4861], ["N", 1.0, 0.3333, 0.4861], ["Ga", 0.1667, 0.6667, 0.4433], ["Ga", 0.3333, 1.0, 0.4433], ["Ga", 0.1667, 0.1667, 0.4433], ["Ga", 0.3333, 0.5, 0.4433], ["Ga", 0.5, 0.8333, 0.4433], ["Ga", 0.5, 0.3333, 0.4433], ["Ga", 0.6667, 0.6667, 0.4433], ["Ga", 0.8333, 1.0, 0.4433], ["Ga", 0.6667, 0.1667, 0.4433], ["Ga", 0.8333, 0.5, 0.4433], ["Ga", 0.0, 0.8333, 0.4433], ["Ga", 1.0, 0.3333, 0.4433], ["N", 0.0, 0.5, 0.4293], ["N", 0.1667, 0.8333, 0.4293], ["N", 0.0, 0.0, 0.4293], ["N", 0.1667, 0.3333, 0.4293], ["N", 0.3333, 0.6667, 0.4293], ["N", 0.3333, 0.1667, 0.4293], ["N", 0.5, 0.5, 0.4293], ["N", 0.6667, 0.8333, 0.4293], ["N", 0.5, 0.0, 0.4293], ["N", 0.6667, 0.3333, 0.4293], ["N", 0.8333, 0.6667, 0.4293], ["N", 0.8333, 0.1667, 0.4293], ["Ga", 0.0, 0.5, 0.3865], ["Ga", 0.1667, 0.8333, 0.3865], ["Ga", 0.0, 0.0, 0.3865], ["Ga", 0.1667, 0.3333, 0.3865], ["Ga", 0.3333, 0.6667, 0.3865], ["Ga", 0.3333, 0.1667, 0.3865], ["Ga", 0.5, 0.5, 0.3865], ["Ga", 0.6667, 0.8333, 0.3865], ["Ga", 0.5, 0.0, 0.3865], ["Ga", 0.6667, 0.3333, 0.3865], ["Ga", 0.8333, 0.6667, 0.3865], ["Ga", 0.8333, 0.1667, 0.3865], ["N", 0.1667, 0.6667, 0.3725], ["N", 0.3333, 1.0, 0.3725], ["N", 0.1667, 0.1667, 0.3725], ["N", 0.3333, 0.5, 0.3725], ["N", 0.5, 0.8333, 0.3725], ["N", 0.5, 0.3333, 0.3725], ["N", 0.6667, 0.6667, 0.3725], ["N", 0.8333, 1.0, 0.3725], ["N", 0.6667, 0.1667, 0.3725], ["N", 0.8333, 0.5, 0.3725], ["N", 0.0, 0.8333, 0.3725], ["N", 1.0, 0.3333, 0.3725], ["H", 0.3333, 1.0, 0.3502], ["H", 0.1667, 0.1667, 0.3502], ["H", 0.3333, 0.5, 0.3502], ["H", 0.5, 0.8333, 0.3502], ["H", 0.6667, 0.6667, 0.3502], ["H", 0.6667, 0.1667, 0.3502], ["H", 0.8333, 0.5, 0.3502], ["H", 0.0, 0.8333, 0.3502], ["H", 1.0, 0.3333, 0.3502], ["Ga", 0.9984, 0.5015, 0.9982], ["Ga", 0.168, 0.8444, 0.0018], ["Ga", 0.9925, 0.001, 0.004], ["Ga", 0.164, 0.3327, 0.0008], ["Ga", 0.3303, 0.6628, 0.9974], ["Ga", 0.3319, 0.167, 0.9996], ["Ga", 0.5035, 0.5012, 0.0034], ["Ga", 0.6602, 0.8313, 0.9982], ["Ga", 0.4995, 0.0011, 0.0022], ["Ga", 0.666, 0.3344, 0.0026], ["Ga", 0.8385, 0.6735, 0.9989], ["Ga", 0.8292, 0.1664, 0.0011], ["N", 0.1664, 0.6711, 0.0115], ["N", 0.3362, 0.0055, 0.0151], ["N", 0.1651, 0.1674, 0.0141], ["N", 0.3313, 0.4987, 0.0138], ["N", 0.4922, 0.8295, 0.0136], ["N", 0.4982, 0.3321, 0.0156], ["N", 0.6721, 0.6706, 0.014], ["N", 0.8228, 0.9981, 0.015], ["N", 0.6671, 0.1686, 0.0155], ["N", 0.8352, 0.5051, 0.013], ["N", 0.998, 0.836, 0.0157], ["N", 0.9978, 0.3358, 0.0137], ["Ga", 0.1673, 0.6672, 0.0558], ["Ga", 0.3342, 0.0013, 0.0574], ["Ga", 0.1675, 0.1672, 0.0571], ["Ga", 0.3329, 0.5003, 0.0569], ["Ga", 0.4989, 0.8321, 0.0564], ["Ga", 0.4995, 0.3326, 0.0576], ["Ga", 0.6688, 0.6684, 0.0567], ["Ga", 0.8307, 0.9992, 0.0573], ["Ga", 0.667, 0.1668, 0.0577], ["Ga", 0.8343, 0.5016, 0.0565], ["Ga", 0.9992, 0.8328, 0.0577], ["Ga", 0.9995, 0.3339, 0.0567], ["N", 0.0, 0.5, 0.0708], ["N", 0.1667, 0.8333, 0.0708], ["N", 0.0, 0.0, 0.0708], ["N", 0.1667, 0.3333, 0.0708], ["N", 0.3333, 0.6667, 0.0708], ["N", 0.3333, 0.1667, 0.0708], ["N", 0.5, 0.5, 0.0708], ["N", 0.6667, 0.8333, 0.0708], ["N", 0.5, 0.0, 0.0708], ["N", 0.6667, 0.3333, 0.0708], ["N", 0.8333, 0.6667, 0.0708], ["N", 0.8333, 0.1667, 0.0708], ["Ga", 0.0, 0.5, 0.1136], ["Ga", 0.1667, 0.8333, 0.1136], ["Ga", 0.0, 0.0, 0.1136], ["Ga", 0.1667, 0.3333, 0.1136], ["Ga", 0.3333, 0.6667, 0.1136], ["Ga", 0.3333, 0.1667, 0.1136], ["Ga", 0.5, 0.5, 0.1136], ["Ga", 0.6667, 0.8333, 0.1136], ["Ga", 0.5, 0.0, 0.1136], ["Ga", 0.6667, 0.3333, 0.1136], ["Ga", 0.8333, 0.6667, 0.1136], ["Ga", 0.8333, 0.1667, 0.1136], ["N", 0.1667, 0.6667, 0.1276], ["N", 0.3333, 1.0, 0.1276], ["N", 0.1667, 0.1667, 0.1276], ["N", 0.3333, 0.5, 0.1276], ["N", 0.5, 0.8333, 0.1276], ["N", 0.5, 0.3333, 0.1276], ["N", 0.6667, 0.6667, 0.1276], ["N", 0.8333, 1.0, 0.1276], ["N", 0.6667, 0.1667, 0.1276], ["N", 0.8333, 0.5, 0.1276], ["N", 0.0, 0.8333, 0.1276], ["N", 1.0, 0.3333, 0.1276], ["Ga", 0.1667, 0.6667, 0.1704], ["Ga", 0.3333, 1.0, 0.1704], ["Ga", 0.1667, 0.1667, 0.1704], ["Ga", 0.3333, 0.5, 0.1704], ["Ga", 0.5, 0.8333, 0.1704], ["Ga", 0.5, 0.3333, 0.1704], ["Ga", 0.6667, 0.6667, 0.1704], ["Ga", 0.8333, 1.0, 0.1704], ["Ga", 0.6667, 0.1667, 0.1704], ["Ga", 0.8333, 0.5, 0.1704], ["Ga", 0.0, 0.8333, 0.1704], ["Ga", 1.0, 0.3333, 0.1704], ["N", 0.0, 0.5, 0.1844], ["N", 0.1667, 0.8333, 0.1844], ["N", 0.0, 0.0, 0.1844], ["N", 0.1667, 0.3333, 0.1844], ["N", 0.3333, 0.6667, 0.1844], ["N", 0.3333, 0.1667, 0.1844], ["N", 0.5, 0.5, 0.1844], ["N", 0.6667, 0.8333, 0.1844], ["N", 0.5, 0.0, 0.1844], ["N", 0.6667, 0.3333, 0.1844], ["N", 0.8333, 0.6667, 0.1844], ["N", 0.8333, 0.1667, 0.1844], ["Ga", 0.0, 0.5, 0.2272], ["Ga", 0.1667, 0.8333, 0.2272], ["Ga", 0.0, 0.0, 0.2272], ["Ga", 0.1667, 0.3333, 0.2272], ["Ga", 0.3333, 0.6667, 0.2272], ["Ga", 0.3333, 0.1667, 0.2272], ["Ga", 0.5, 0.5, 0.2272], ["Ga", 0.6667, 0.8333, 0.2272], ["Ga", 0.5, 0.0, 0.2272], ["Ga", 0.6667, 0.3333, 0.2272], ["Ga", 0.8333, 0.6667, 0.2272], ["Ga", 0.8333, 0.1667, 0.2272], ["N", 0.1667, 0.6667, 0.2412], ["N", 0.3333, 1.0, 0.2412], ["N", 0.1667, 0.1667, 0.2412], ["N", 0.3333, 0.5, 0.2412], ["N", 0.5, 0.8333, 0.2412], ["N", 0.5, 0.3333, 0.2412], ["N", 0.6667, 0.6667, 0.2412], ["N", 0.8333, 1.0, 0.2412], ["N", 0.6667, 0.1667, 0.2412], ["N", 0.8333, 0.5, 0.2412], ["N", 0.0, 0.8333, 0.2412], ["N", 1.0, 0.3333, 0.2412], ["H", 0.3333, 1.0, 0.2636], ["H", 0.1667, 0.1667, 0.2636], ["H", 0.3333, 0.5, 0.2636], ["H", 0.5, 0.8333, 0.2636], ["H", 0.6667, 0.6667, 0.2636], ["H", 0.6667, 0.1667, 0.2636], ["H", 0.8333, 0.5, 0.2636], ["H", 0.0, 0.8333, 0.2636], ["H", 1.0, 0.3333, 0.2636], ["O", 0.9887, 0.2871, 0.9109], ["O", 0.0679, 0.0101, 0.804], ["Ti", 0.7636, 0.441, 0.7232], ["O", 0.6437, 0.8623, 0.7608], ["N", 0.0009, 0.0191, 0.6567], ["Ti", 0.2997, 0.6692, 0.7828], ["Ti", 0.8997, 0.2607, 0.7926], ["O", 0.6416, 0.0363, 0.9092], ["O", 0.5598, 0.3154, 0.854], ["O", 0.5071, 0.6953, 0.9006], ["Ti", 0.0906, 0.085, 0.8753], ["N", 0.8301, 0.5459, 0.901], ["O", 0.0738, 0.4069, 0.8011], ["O", 0.1523, 0.9628, 0.7449], ["Ti", 0.7462, 0.8401, 0.732], ["Ti", 0.5097, 0.3384, 0.9435], ["B", 0.3339, 0.2245, 0.7759], ["Ti", 0.186, 0.3349, 0.6882], ["O", 0.8211, 0.1625, 0.959], ["O", 0.1446, 0.7803, 0.6518], ["N", 0.7712, 0.1408, 0.6564], ["O", 0.0796, 0.8101, 0.9141], ["N", 0.9916, 0.7351, 0.7966], ["O", 0.3543, 0.2129, 0.96], ["O", 0.0903, 0.7286, 0.8567], ["O", 0.2766, 0.995, 0.8292], ["Ti", 0.8902, 0.3232, 0.681], ["N", 0.2274, 0.2271, 0.7572], ["Ti", 0.4696, 0.4972, 0.8058], ["O", 0.3411, 0.6797, 0.6509], ["O", 0.0393, 0.7117, 0.71], ["N", 0.38, 0.2964, 0.8034], ["Ti", 0.8305, 0.0198, 0.6723], ["O", 0.4387, 0.1596, 0.7001], ["Ti", 0.0002, 0.7883, 0.6796], ["O", 0.8569, 0.5913, 0.7517], ["O", 0.1188, 0.3085, 0.9598], ["O", 0.6603, 0.3283, 0.9621], ["O", 0.6809, 0.4968, 0.6962], ["O", 0.831, 0.2084, 0.8295], ["O", 0.2975, 0.7512, 0.7051], ["Ti", 0.3138, 0.4203, 0.7425], ["O", 0.019, 0.9164, 0.8596], ["Ti", 0.7193, 0.3073, 0.8328], ["Ti", 0.1328, 0.6071, 0.7218], ["Ti", 0.9402, 0.5443, 0.8671], ["N", 0.371, 0.3661, 0.7086], ["O", 0.1652, 0.971, 0.6852], ["N", 0.7942, 0.3253, 0.874], ["O", 0.1976, 0.4615, 0.7201], ["Ti", 0.4889, 0.6309, 0.9419], ["O", 0.5695, 0.237, 0.9149], ["O", 0.9725, 0.1377, 0.8631], ["Ti", 0.3863, 0.1861, 0.8347], ["Ti", 0.5912, 0.2046, 0.774], ["O", 0.6993, 0.8346, 0.6556], ["O", 0.3416, 0.8276, 0.923], ["O", 0.3347, 0.2359, 0.6522], ["Ti", 0.6503, 0.3833, 0.8892], ["O", 0.6526, 0.5619, 0.797], ["O", 0.7217, 0.2619, 0.7036], ["O", 0.0581, 0.0648, 0.916], ["O", 0.2674, 0.4563, 0.9063], ["Ti", 0.6866, 0.6652, 0.6793], ["Ti", 0.1462, 0.4775, 0.9303], ["B", 0.5698, 0.924, 0.7686], ["Ti", 0.9305, 0.2768, 0.869], ["O", 0.4415, 0.848, 0.7818], ["N", 0.6024, 0.2858, 0.6532], ["N", 0.3809, 0.5499, 0.7755], ["O", 0.9047, 0.7162, 0.9583], ["O", 0.9338, 0.1387, 0.7725], ["N", 0.5253, 0.4481, 0.9063], ["Ti", 0.6516, 0.1482, 0.9397], ["Ti", 0.0912, 0.8717, 0.8279], ["O", 0.8507, 0.6786, 0.6533], ["O", 0.1397, 0.147, 0.7007], ["O", 0.6052, 0.6878, 0.7115], ["O", 0.006, 0.5063, 0.957], ["O", 0.8998, 0.8683, 0.7553], ["O", 0.1717, 0.9341, 0.9664], ["Ti", 0.037, 0.906, 0.9432], ["O", 0.4641, 0.9746, 0.6549], ["O", 0.5206, 0.0334, 0.9624], ["O", 0.3931, 0.1531, 0.7631], ["N", 0.8255, 0.5115, 0.8349], ["Ti", 0.2087, 0.7717, 0.8914], ["N", 0.7824, 0.3468, 0.7894], ["Ti", 0.4778, 0.343, 0.6763], ["O", 0.0587, 0.4517, 0.8518], ["Ti", 0.0361, 0.0475, 0.7691], ["O", 0.7757, 0.9886, 0.7099], ["O", 0.2734, 0.1995, 0.8638], ["O", 0.9581, 0.004, 0.9639], ["Ti", 0.8155, 0.5566, 0.7943], ["O", 0.5381, 0.5201, 0.6542], ["O", 0.4446, 0.5259, 0.8443], ["Ti", 0.4272, 0.5106, 0.8843], ["Ti", 0.028, 0.7624, 0.7565], ["O", 0.5223, 0.498, 0.9631], ["O", 0.6243, 0.3471, 0.7476], ["O", 0.1969, 0.3844, 0.652], ["Ti", 0.4877, 0.8602, 0.9016], ["O", 0.9483, 0.4518, 0.7151], ["N", 0.603, 0.7816, 0.9595], ["O", 0.3043, 0.5954, 0.9574], ["O", 0.6223, 0.0652, 0.7632], ["B", 0.1234, 0.4966, 0.8245], ["Ti", 0.2791, 0.1202, 0.724], ["Ti", 0.5824, 0.1504, 0.6764], ["O", 0.858, 0.8015, 0.6992], ["B", 0.1046, 0.05, 0.6782], ["O", 0.5433, 0.1704, 0.8132], ["Ti", 0.9623, 0.6171, 0.9295], ["Ti", 0.9814, 0.1644, 0.9404], ["N", 0.1557, 0.6714, 0.7589], ["Ti", 0.3122, 0.803, 0.6681], ["O", 0.9897, 0.2405, 0.6907], ["O", 0.9633, 0.456, 0.6537], ["O", 0.3803, 0.8342, 0.8706], ["O", 0.233, 0.6263, 0.8207], ["N", 0.0984, 0.5866, 0.9046]]}, "structure_after_r2scan": {"lattice_angstrom": [[9.567, 5.524, 0.0], [-9.567, 5.524, 0.0], [0.0, 0.0, 45.716]], "sites_fractional": [["Ga", 0.9959, 0.4926, 0.6146], ["Ga", 0.1634, 0.8232, 0.6143], ["Ga", 0.9989, 0.0031, 0.6143], ["Ga", 0.1664, 0.3328, 0.6134], ["Ga", 0.3343, 0.6612, 0.6111], ["Ga", 0.3319, 0.1724, 0.6141], ["Ga", 0.5023, 0.5002, 0.6134], ["Ga", 0.6689, 0.8308, 0.6147], ["Ga", 0.4971, 0.9961, 0.6137], ["Ga", 0.6598, 0.3282, 0.6136], ["Ga", 0.8351, 0.6639, 0.6127], ["Ga", 0.8239, 0.1635, 0.615], ["N", 0.1638, 0.6583, 0.599], ["N", 0.3285, 0.9983, 0.6018], ["N", 0.1653, 0.1667, 0.5992], ["N", 0.3358, 0.4966, 0.5988], ["N", 0.5031, 0.833, 0.5997], ["N", 0.4984, 0.334, 0.5985], ["N", 0.6691, 0.6665, 0.5996], ["N", 0.8304, 0.9994, 0.5999], ["N", 0.6603, 0.1626, 0.599], ["N", 0.8302, 0.4947, 0.5999], ["N", 0.0023, 0.8344, 0.6006], ["N", 0.9957, 0.3265, 0.6001], ["Ga", 0.1656, 0.6651, 0.5567], ["Ga", 0.3326, 0.0002, 0.5578], ["Ga", 0.1665, 0.1669, 0.557], ["Ga", 0.3339, 0.499, 0.5566], ["Ga", 0.5016, 0.8341, 0.557], ["Ga", 0.4999, 0.3336, 0.5566], ["Ga", 0.6669, 0.6669, 0.557], ["Ga", 0.8329, 0.0003, 0.5574], ["Ga", 0.6663, 0.1663, 0.5568], ["Ga", 0.8328, 0.4989, 0.5572], ["Ga", 0.0008, 0.8342, 0.5575], ["Ga", 0.9991, 0.332, 0.5575], ["N", 0.0, 0.5, 0.5429], ["N", 0.1667, 0.8333, 0.5429], ["N", 0.0, 0.0, 0.5429], ["N", 0.1667, 0.3333, 0.5429], ["N", 0.3333, 0.6667, 0.5429], ["N", 0.3333, 0.1667, 0.5429], ["N", 0.5, 0.5, 0.5429], ["N", 0.6667, 0.8333, 0.5429], ["N", 0.5, 0.0, 0.5429], ["N", 0.6667, 0.3333, 0.5429], ["N", 0.8333, 0.6667, 0.5429], ["N", 0.8333, 0.1667, 0.5429], ["Ga", 0.0, 0.5, 0.5001], ["Ga", 0.1667, 0.8333, 0.5001], ["Ga", 0.0, 0.0, 0.5001], ["Ga", 0.1667, 0.3333, 0.5001], ["Ga", 0.3333, 0.6667, 0.5001], ["Ga", 0.3333, 0.1667, 0.5001], ["Ga", 0.5, 0.5, 0.5001], ["Ga", 0.6667, 0.8333, 0.5001], ["Ga", 0.5, 0.0, 0.5001], ["Ga", 0.6667, 0.3333, 0.5001], ["Ga", 0.8333, 0.6667, 0.5001], ["Ga", 0.8333, 0.1667, 0.5001], ["N", 0.1667, 0.6667, 0.4861], ["N", 0.3333, 1.0, 0.4861], ["N", 0.1667, 0.1667, 0.4861], ["N", 0.3333, 0.5, 0.4861], ["N", 0.5, 0.8333, 0.4861], ["N", 0.5, 0.3333, 0.4861], ["N", 0.6667, 0.6667, 0.4861], ["N", 0.8333, 1.0, 0.4861], ["N", 0.6667, 0.1667, 0.4861], ["N", 0.8333, 0.5, 0.4861], ["N", 0.0, 0.8333, 0.4861], ["N", 1.0, 0.3333, 0.4861], ["Ga", 0.1667, 0.6667, 0.4433], ["Ga", 0.3333, 1.0, 0.4433], ["Ga", 0.1667, 0.1667, 0.4433], ["Ga", 0.3333, 0.5, 0.4433], ["Ga", 0.5, 0.8333, 0.4433], ["Ga", 0.5, 0.3333, 0.4433], ["Ga", 0.6667, 0.6667, 0.4433], ["Ga", 0.8333, 1.0, 0.4433], ["Ga", 0.6667, 0.1667, 0.4433], ["Ga", 0.8333, 0.5, 0.4433], ["Ga", 0.0, 0.8333, 0.4433], ["Ga", 1.0, 0.3333, 0.4433], ["N", 0.0, 0.5, 0.4293], ["N", 0.1667, 0.8333, 0.4293], ["N", 0.0, 0.0, 0.4293], ["N", 0.1667, 0.3333, 0.4293], ["N", 0.3333, 0.6667, 0.4293], ["N", 0.3333, 0.1667, 0.4293], ["N", 0.5, 0.5, 0.4293], ["N", 0.6667, 0.8333, 0.4293], ["N", 0.5, 0.0, 0.4293], ["N", 0.6667, 0.3333, 0.4293], ["N", 0.8333, 0.6667, 0.4293], ["N", 0.8333, 0.1667, 0.4293], ["Ga", 0.0, 0.5, 0.3865], ["Ga", 0.1667, 0.8333, 0.3865], ["Ga", 0.0, 0.0, 0.3865], ["Ga", 0.1667, 0.3333, 0.3865], ["Ga", 0.3333, 0.6667, 0.3865], ["Ga", 0.3333, 0.1667, 0.3865], ["Ga", 0.5, 0.5, 0.3865], ["Ga", 0.6667, 0.8333, 0.3865], ["Ga", 0.5, 0.0, 0.3865], ["Ga", 0.6667, 0.3333, 0.3865], ["Ga", 0.8333, 0.6667, 0.3865], ["Ga", 0.8333, 0.1667, 0.3865], ["N", 0.1667, 0.6667, 0.3725], ["N", 0.3333, 1.0, 0.3725], ["N", 0.1667, 0.1667, 0.3725], ["N", 0.3333, 0.5, 0.3725], ["N", 0.5, 0.8333, 0.3725], ["N", 0.5, 0.3333, 0.3725], ["N", 0.6667, 0.6667, 0.3725], ["N", 0.8333, 1.0, 0.3725], ["N", 0.6667, 0.1667, 0.3725], ["N", 0.8333, 0.5, 0.3725], ["N", 0.0, 0.8333, 0.3725], ["N", 1.0, 0.3333, 0.3725], ["H", 0.3333, 1.0, 0.3502], ["H", 0.1667, 0.1667, 0.3502], ["H", 0.3333, 0.5, 0.3502], ["H", 0.5, 0.8333, 0.3502], ["H", 0.6667, 0.6667, 0.3502], ["H", 0.6667, 0.1667, 0.3502], ["H", 0.8333, 0.5, 0.3502], ["H", 0.0, 0.8333, 0.3502], ["H", 1.0, 0.3333, 0.3502], ["Ga", 0.001, 0.5017, 0.9976], ["Ga", 0.1707, 0.8454, 0.0015], ["Ga", 0.9953, 0.0013, 0.0036], ["Ga", 0.1669, 0.333, 0.0003], ["Ga", 0.3324, 0.6635, 0.9974], ["Ga", 0.3347, 0.1681, 0.9988], ["Ga", 0.5056, 0.5018, 0.0026], ["Ga", 0.6629, 0.8321, 0.9982], ["Ga", 0.5028, 0.0027, 0.0014], ["Ga", 0.6688, 0.3359, 0.0019], ["Ga", 0.8419, 0.6739, 0.9983], ["Ga", 0.8326, 0.1673, 0.0004], ["N", 0.1683, 0.6718, 0.0115], ["N", 0.3396, 0.0071, 0.0149], ["N", 0.168, 0.1679, 0.0139], ["N", 0.3339, 0.4994, 0.0138], ["N", 0.4945, 0.8309, 0.0136], ["N", 0.5009, 0.3333, 0.0153], ["N", 0.6746, 0.6707, 0.0138], ["N", 0.826, 0.9994, 0.0149], ["N", 0.6704, 0.1701, 0.0151], ["N", 0.8384, 0.5058, 0.013], ["N", 0.0005, 0.8365, 0.0156], ["N", 0.001, 0.3363, 0.0135], ["Ga", 0.1674, 0.6672, 0.0557], ["Ga", 0.3347, 0.0017, 0.0571], ["Ga", 0.1679, 0.1674, 0.0568], ["Ga", 0.3332, 0.5002, 0.0567], ["Ga", 0.499, 0.8324, 0.0562], ["Ga", 0.4998, 0.3328, 0.0572], ["Ga", 0.6691, 0.6682, 0.0564], ["Ga", 0.831, 0.9995, 0.0571], ["Ga", 0.6673, 0.167, 0.0573], ["Ga", 0.8346, 0.5017, 0.0562], ["Ga", 0.9993, 0.8328, 0.0575], ["Ga", 0.9998, 0.3339, 0.0564], ["N", 0.0, 0.5, 0.0708], ["N", 0.1667, 0.8333, 0.0708], ["N", 0.0, 0.0, 0.0708], ["N", 0.1667, 0.3333, 0.0708], ["N", 0.3333, 0.6667, 0.0708], ["N", 0.3333, 0.1667, 0.0708], ["N", 0.5, 0.5, 0.0708], ["N", 0.6667, 0.8333, 0.0708], ["N", 0.5, 0.0, 0.0708], ["N", 0.6667, 0.3333, 0.0708], ["N", 0.8333, 0.6667, 0.0708], ["N", 0.8333, 0.1667, 0.0708], ["Ga", 0.0, 0.5, 0.1136], ["Ga", 0.1667, 0.8333, 0.1136], ["Ga", 0.0, 0.0, 0.1136], ["Ga", 0.1667, 0.3333, 0.1136], ["Ga", 0.3333, 0.6667, 0.1136], ["Ga", 0.3333, 0.1667, 0.1136], ["Ga", 0.5, 0.5, 0.1136], ["Ga", 0.6667, 0.8333, 0.1136], ["Ga", 0.5, 0.0, 0.1136], ["Ga", 0.6667, 0.3333, 0.1136], ["Ga", 0.8333, 0.6667, 0.1136], ["Ga", 0.8333, 0.1667, 0.1136], ["N", 0.1667, 0.6667, 0.1276], ["N", 0.3333, 1.0, 0.1276], ["N", 0.1667, 0.1667, 0.1276], ["N", 0.3333, 0.5, 0.1276], ["N", 0.5, 0.8333, 0.1276], ["N", 0.5, 0.3333, 0.1276], ["N", 0.6667, 0.6667, 0.1276], ["N", 0.8333, 1.0, 0.1276], ["N", 0.6667, 0.1667, 0.1276], ["N", 0.8333, 0.5, 0.1276], ["N", 0.0, 0.8333, 0.1276], ["N", 1.0, 0.3333, 0.1276], ["Ga", 0.1667, 0.6667, 0.1704], ["Ga", 0.3333, 1.0, 0.1704], ["Ga", 0.1667, 0.1667, 0.1704], ["Ga", 0.3333, 0.5, 0.1704], ["Ga", 0.5, 0.8333, 0.1704], ["Ga", 0.5, 0.3333, 0.1704], ["Ga", 0.6667, 0.6667, 0.1704], ["Ga", 0.8333, 1.0, 0.1704], ["Ga", 0.6667, 0.1667, 0.1704], ["Ga", 0.8333, 0.5, 0.1704], ["Ga", 0.0, 0.8333, 0.1704], ["Ga", 1.0, 0.3333, 0.1704], ["N", 0.0, 0.5, 0.1844], ["N", 0.1667, 0.8333, 0.1844], ["N", 0.0, 0.0, 0.1844], ["N", 0.1667, 0.3333, 0.1844], ["N", 0.3333, 0.6667, 0.1844], ["N", 0.3333, 0.1667, 0.1844], ["N", 0.5, 0.5, 0.1844], ["N", 0.6667, 0.8333, 0.1844], ["N", 0.5, 0.0, 0.1844], ["N", 0.6667, 0.3333, 0.1844], ["N", 0.8333, 0.6667, 0.1844], ["N", 0.8333, 0.1667, 0.1844], ["Ga", 0.0, 0.5, 0.2272], ["Ga", 0.1667, 0.8333, 0.2272], ["Ga", 0.0, 0.0, 0.2272], ["Ga", 0.1667, 0.3333, 0.2272], ["Ga", 0.3333, 0.6667, 0.2272], ["Ga", 0.3333, 0.1667, 0.2272], ["Ga", 0.5, 0.5, 0.2272], ["Ga", 0.6667, 0.8333, 0.2272], ["Ga", 0.5, 0.0, 0.2272], ["Ga", 0.6667, 0.3333, 0.2272], ["Ga", 0.8333, 0.6667, 0.2272], ["Ga", 0.8333, 0.1667, 0.2272], ["N", 0.1667, 0.6667, 0.2412], ["N", 0.3333, 1.0, 0.2412], ["N", 0.1667, 0.1667, 0.2412], ["N", 0.3333, 0.5, 0.2412], ["N", 0.5, 0.8333, 0.2412], ["N", 0.5, 0.3333, 0.2412], ["N", 0.6667, 0.6667, 0.2412], ["N", 0.8333, 1.0, 0.2412], ["N", 0.6667, 0.1667, 0.2412], ["N", 0.8333, 0.5, 0.2412], ["N", 0.0, 0.8333, 0.2412], ["N", 1.0, 0.3333, 0.2412], ["H", 0.3333, 1.0, 0.2636], ["H", 0.1667, 0.1667, 0.2636], ["H", 0.3333, 0.5, 0.2636], ["H", 0.5, 0.8333, 0.2636], ["H", 0.6667, 0.6667, 0.2636], ["H", 0.6667, 0.1667, 0.2636], ["H", 0.8333, 0.5, 0.2636], ["H", 0.0, 0.8333, 0.2636], ["H", 1.0, 0.3333, 0.2636], ["O", 0.999, 0.2851, 0.9107], ["O", 0.0739, 0.0083, 0.8026], ["Ti", 0.7626, 0.4339, 0.723], ["O", 0.6379, 0.8525, 0.7597], ["N", 0.9995, 0.0487, 0.654], ["Ti", 0.322, 0.6547, 0.7852], ["Ti", 0.9122, 0.2568, 0.7926], ["O", 0.6522, 0.0376, 0.9089], ["O", 0.5712, 0.3089, 0.8532], ["O", 0.5203, 0.7008, 0.9005], ["Ti", 0.0985, 0.0685, 0.8744], ["N", 0.8402, 0.5435, 0.8998], ["O", 0.0876, 0.3853, 0.8042], ["O", 0.1447, 0.9713, 0.7432], ["Ti", 0.7417, 0.8333, 0.7319], ["Ti", 0.5158, 0.3399, 0.9424], ["B", 0.3363, 0.2203, 0.7776], ["Ti", 0.1797, 0.3091, 0.6868], ["O", 0.8281, 0.163, 0.9587], ["O", 0.1533, 0.7492, 0.6533], ["N", 0.7676, 0.1383, 0.6562], ["O", 0.0875, 0.8094, 0.9135], ["N", 0.0064, 0.7332, 0.7923], ["O", 0.3607, 0.2129, 0.9593], ["O", 0.1014, 0.7231, 0.8559], ["O", 0.2831, 0.9839, 0.8252], ["Ti", 0.8935, 0.3206, 0.6818], ["N", 0.2339, 0.2326, 0.7591], ["Ti", 0.4877, 0.487, 0.8066], ["O", 0.363, 0.6728, 0.6507], ["O", 0.0686, 0.7232, 0.7145], ["N", 0.3842, 0.2862, 0.8055], ["Ti", 0.8307, 0.023, 0.6722], ["O", 0.4373, 0.1467, 0.6999], ["Ti", 0.0068, 0.7617, 0.6799], ["O", 0.853, 0.5883, 0.7495], ["O", 0.1257, 0.3065, 0.9595], ["O", 0.6669, 0.3345, 0.9617], ["O", 0.683, 0.4904, 0.6954], ["O", 0.8371, 0.2003, 0.8297], ["O", 0.3116, 0.7341, 0.7063], ["Ti", 0.3174, 0.4167, 0.7423], ["O", 0.0186, 0.9027, 0.8566], ["Ti", 0.7284, 0.2995, 0.8324], ["Ti", 0.1443, 0.5921, 0.7235], ["Ti", 0.9541, 0.5407, 0.8661], ["N", 0.372, 0.3444, 0.7096], ["O", 0.1339, 0.9429, 0.6702], ["N", 0.8006, 0.3175, 0.8742], ["O", 0.1993, 0.4418, 0.717], ["Ti", 0.4927, 0.6361, 0.9419], ["O", 0.5752, 0.235, 0.9148], ["O", 0.0031, 0.1458, 0.8614], ["Ti", 0.395, 0.1705, 0.8346], ["Ti", 0.5962, 0.1983, 0.7731], ["O", 0.7081, 0.8307, 0.6552], ["O", 0.3535, 0.8241, 0.9225], ["O", 0.3354, 0.2396, 0.6521], ["Ti", 0.6603, 0.3788, 0.8884], ["O", 0.6693, 0.5467, 0.7974], ["O", 0.7227, 0.2559, 0.7034], ["O", 0.055, 0.0539, 0.9152], ["O", 0.282, 0.4628, 0.9067], ["Ti", 0.698, 0.6655, 0.6781], ["Ti", 0.1534, 0.474, 0.9298], ["B", 0.5648, 0.9161, 0.7678], ["Ti", 0.9354, 0.2664, 0.8678], ["O", 0.4444, 0.8435, 0.7831], ["N", 0.6009, 0.2786, 0.6529], ["N", 0.4045, 0.5371, 0.7755], ["O", 0.9087, 0.7142, 0.9578], ["O", 0.9333, 0.134, 0.7703], ["N", 0.5351, 0.4463, 0.905], ["Ti", 0.6598, 0.1491, 0.9388], ["Ti", 0.0975, 0.8644, 0.8248], ["O", 0.8561, 0.6683, 0.653], ["O", 0.143, 0.1211, 0.6984], ["O", 0.6119, 0.6834, 0.7101], ["O", 0.0093, 0.5029, 0.9567], ["O", 0.8934, 0.8622, 0.7566], ["O", 0.1762, 0.9319, 0.9659], ["Ti", 0.0396, 0.9012, 0.9427], ["O", 0.4653, 0.9664, 0.6552], ["O", 0.5286, 0.0357, 0.9619], ["O", 0.3926, 0.1475, 0.7641], ["N", 0.8439, 0.5017, 0.8333], ["Ti", 0.2166, 0.7723, 0.891], ["N", 0.7936, 0.3383, 0.7874], ["Ti", 0.4855, 0.3431, 0.675], ["O", 0.0674, 0.443, 0.8533], ["Ti", 0.0444, 0.0508, 0.7682], ["O", 0.7768, 0.9808, 0.71], ["O", 0.2846, 0.1725, 0.8656], ["O", 0.9638, 0.002, 0.9638], ["Ti", 0.8342, 0.5487, 0.7924], ["O", 0.5447, 0.517, 0.6539], ["O", 0.4644, 0.5258, 0.8446], ["Ti", 0.4428, 0.5175, 0.8841], ["Ti", 0.0076, 0.7773, 0.7518], ["O", 0.5208, 0.498, 0.9623], ["O", 0.6211, 0.3389, 0.7472], ["O", 0.1903, 0.3807, 0.6526], ["Ti", 0.4975, 0.8637, 0.9], ["O", 0.9504, 0.4526, 0.7142], ["N", 0.6078, 0.7852, 0.9596], ["O", 0.3081, 0.5966, 0.9578], ["O", 0.614, 0.0546, 0.7602], ["B", 0.1396, 0.4803, 0.8265], ["Ti", 0.3008, 0.1453, 0.7248], ["Ti", 0.584, 0.1434, 0.676], ["O", 0.8724, 0.7896, 0.6996], ["B", 0.0914, 0.0378, 0.6739], ["O", 0.5546, 0.1633, 0.8126], ["Ti", 0.9696, 0.6135, 0.9288], ["Ti", 0.9883, 0.1618, 0.9397], ["N", 0.1748, 0.6143, 0.7612], ["Ti", 0.3255, 0.7866, 0.6694], ["O", 0.9845, 0.2273, 0.692], ["O", 0.9575, 0.4479, 0.6534], ["O", 0.3891, 0.846, 0.8697], ["O", 0.254, 0.6056, 0.8233], ["N", 0.1087, 0.5875, 0.9049]]}, "definitions": "The barrier for holes is the channel's valence edge less the insulator's, and that for electrons is the insulator's conduction edge less the channel's. By our own rule, the glass's valence edge passes over one filled level for every 20 anions, which in oxides usually puts it 0.2 to 0.7 eV under the highest, and with nitrogen can put it further. Its conduction edge passes over up to as many empty levels that are spread over fewer than ten atoms.", "run_times": ["r²SCAN and HSE06 on the channel's crystal (4 atoms): 11 s on 16 vCPUs (Intel Xeon).", "melt, quench and vibrations of the glass with PET-MAD, 6 runs (108 atoms): 2,023 to 2,277 s each on 4 vCPUs (AMD EPYC).", "r²SCAN relaxation of the glass in the DFT code, 6 runs (108 atoms): 264 to 528 s each on 16 vCPUs (Intel Xeon).", "levels of the glass in the DFT code, once with HSE06 and twice with dielectric-dependent PBE0, 6 runs (108 atoms): 403 to 720 s each on 16 vCPUs (Intel Xeon).", "melt and quench of the insulator on the channel with PET-MAD, 10 runs (290 atoms): 807 to 1,918 s each on 16 vCPUs (AMD EPYC, Intel Xeon).", "r²SCAN relaxation of the stack in the DFT code, 10 runs (380 atoms): 521 to 1,030 s each on 16 vCPUs (Intel Xeon)."]}